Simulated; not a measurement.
{"formula": "Y4Ag3Al", "space_group": "P4/mmm", "property": "Bader charges", "method": {"name": "r²SCAN, with Bader's analysis of the density", "program": "our DFT code", "known_error": "In our tests on over 100 crystals, our DFT code's and VASP's mean charges of an element differed by 0.01 e in the median, and by about 0.3 e at most, in perchlorates, where our DFT code's match a calculation with all the electrons."}, "notes": ["Sites are numbered by element in the order of the structure's list, and are given only where an element's atoms differ by 0.05 e or more.", "A Bader charge is not an oxidation state: in a salt it's usually smaller, and in an alloy it also counts how the atoms share the space.", "Our own script averages the atoms' charges, and gives any maximum of the density on a bond between two like atoms of a non-metal or metalloid to those atoms.", "Electrons between the atoms, as in an electride, count as an atom's unless the density has a maximum there."], "structure": {"cell": {"a": 3.608, "c": 14.619}, "sites": [["Y", "2g", 0, 0, 0.125], ["Y", "2g", 0, 0, 0.3747], ["Ag", "1c", 0.5, 0.5, 0], ["Ag", "2h", 0.5, 0.5, 0.2511], ["Al", "1d", 0.5, 0.5, 0.5]], "relaxed_in": "r²SCAN", "starting_structure": "a calculated one from the Alexandria database"}, "values": {"mean_charges_e": {"Y": 1.54, "Ag": -1.57, "Al": -1.47}, "charges_of_unlike_sites_e": {"Y1": 1.6, "Y2": 1.49, "Ag1": -1.6, "Ag2": -1.55}, "mean_basin_volumes_Å3": {"Y": 17.3, "Ag": 30.2, "Al": 30.4}}, "ground_state": {"method": "r²SCAN", "program": "our DFT code", "energy_above_hull_meV_per_atom": 6, "magnetic_order": "none"}, "run_times": {"this_property": ["Our DFT code, r²SCAN single point with Bader charges (8 atoms, 484 k-points): 17 s on 4 vCPUs (AMD EPYC)."]}}